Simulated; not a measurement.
{"formula": "Ti3NbSn2", "space_group": "Cmmm", "property": "magnetic ground state among collinear orders", "method": {"name": "r²SCAN", "program": "dft", "known_error": "On metals with no moment on V to Ni or in an f shell in our tests, it told rightly whether a magnet has a net moment or is an antiferromagnet in 4 of 7, gave moments to 7 of 18 that have no magnetic order, and made weak magnets' moments several times too large. Its competing phases and elements may have used one too. Put on one zero, their energies agreed within 0.13 meV per atom in nine of ten, but about one magnetic run in fifty ended in another state."}, "notes": ["The moments are spins alone, and a site's is that within a sphere whose radius is about 0.4 of its atom's shortest bond.", "A label such as Ti2 counts that element's sites, in the structure's order.", "The values with spin–orbit coupling rest on a further run, with no atom moved and the spins started along c. All the others leave it out.", "The polarisation is averaged over about 0.1 eV."], "caution": "Some of these results are doubtful; see the notes after them.", "structure": {"cell": {"a": 4.402, "b": 13.434, "c": 3.728}, "sites": [["Ti", "2a", 0, 0, 0], ["Ti", "4i", 0, 0.3305, 0], ["Nb", "2c", 0.5, 0, 0.5], ["Sn", "4j", 0, 0.1562, 0.5]], "relaxed_in": "r²SCAN", "starting_structure": "a calculated one from the Alexandria database"}, "values": {"magnetic_order": "ferromagnetic", "kind_of_order_is_decided_in_this_method": false, "net_moment_μB_per_formula_unit": 0.83, "magnetisation_T": 0.087, "site_moments_μB": {"Ti2": 0.37, "Nb": -0.06}, "spin_polarisation_at_fermi_level_percent": 30, "with_spin_orbit": {"sizes_of_spin_moments_μB": {"Ti": {"from": 0.0, "to": 0.35}}, "net_spin_moment_μB_per_formula_unit": 0.77}, "without_it_on_the_same_k_points": {"sizes_of_spin_moments_μB": {"Ti": {"from": 0.0, "to": 0.35}}, "net_spin_moment_μB_per_formula_unit": 0.77}, "list_of_orders": [{"order": "parallel spins", "energy_meV_per_magnetic_atom": 0}, {"order": "spins opposed in all of the Ti2–Ti2 pairs at 3.73 Å and none at 4.55 Å", "energy_meV_per_magnetic_atom": 1.3}, {"order": "spins opposed in none of the Ti2–Ti2 pairs at 3.73 Å and all at 4.55 Å", "energy_meV_per_magnetic_atom": 4.1}, {"order": "spins opposed in all of the Ti2–Ti2 pairs at 3.73 Å and all at 4.55 Å (0.2 μB on Ti)", "energy_meV_per_magnetic_atom": 9.9}]}, "ground_state": {"method": "r²SCAN", "program": "dft", "energy_above_hull_meV_per_atom": 27}, "notes_on_the_results": {"notes": ["By their coarse meshes of k-points, the list's energies can be several meV off.", "The crystal lies 27 meV per atom above another structure of this formula, one built by analogy with a form of Ti₃NbAl₂, in space group P-3m1.", "The magnetic order is undecided, since the lowest states are too close to rank with confidence. One of them has opposed spins and no net moment, and the values are for another. DFT often gives a metal weak moments that the real one lacks, so this one's may not be real.", "This is the lowest state found from 14 collinear starts. The list's distances and energies, per magnetic atom, are from rougher runs with fewer k-points, on the structure relaxed from parallel spins. With the two compared states relaxed and with the full k-points, the best other state lies 0.4 meV per magnetic atom higher. The list leaves out the state without moments, which lies at +12.9. The atoms that count as magnetic here are 2/3 of the Ti."]}}